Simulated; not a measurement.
{"formula": "Mo2S3", "space_group": "P2_1/m", "property": "relaxed structure and ground state", "method": {"name": "rev-vdW-DF2", "program": "VASP 6.6.1", "in_general": "The crystal is relaxed with density functional theory in VASP, a plane-wave PAW code, using rev-vdW-DF2, a nonlocal van der Waals functional, with spin. DFT starts from a learned potential's guess (PET-MAD or PET-OMat) where that lies near the starting structure, and from the starting structure too where the guess goes far. A few collinear magnetic orders are tried wherever a moment survives, and the relaxation keeps the starting symmetry unless such an order lowers it. All this is at 0 K, for perfectly ordered crystals, without zero-point energy, spin–orbit coupling or a Hubbard U. VASP gives the energies, forces and stresses, and our own optimiser moves the atoms and the cell, with the stress corrected for the finite cutoff."}, "values": {"volume_Å3_per_atom": 16.38, "density_g_per_cm3": 5.84, "formation_energy_eV_per_atom": -0.8, "band_gap_eV": 0.0, "magnetic_order": "none"}, "structure": {"cell": {"a": 6.108, "b": 3.189, "c": 8.616, "beta": 102.56}, "sites": [["Mo", "2e", 0.109, 0.25, 0.127], ["Mo", "2e", 0.3123, 0.25, 0.5103], ["S", "2e", 0.5067, 0.25, 0.301], ["S", "2e", 0.7243, 0.25, 0.0161], ["S", "2e", 0.9743, 0.25, 0.6579]], "relaxed_in": "rev-vdW-DF2", "starting_structure": "a measured one from the Crystallography Open Database", "before_relaxation": {"space_group": "P2_1/m", "cell": {"a": 6.092, "b": 3.208, "c": 8.634, "beta": 102.43}, "sites": [["Mo", "2e", 0.108, 0.25, 0.132], ["Mo", "2e", 0.31, 0.25, 0.509], ["S", "2e", 0.505, 0.25, 0.303], ["S", "2e", 0.729, 0.25, 0.016], ["S", "2e", 0.963, 0.25, 0.661]]}}, "measured": ["Measured at an unlisted temperature: a = 6.092 Å, b = 3.208 Å, c = 8.634 Å and β = 102.43° (Journal of Solid State Chemistry 2, 188, 1970; COD 1527605). The relaxed volume is 0.6% smaller. In the measured cell, the relaxed fractional coordinates put every atom within 0.08 Å of its measured place."], "notes_on_the_results": {"notes": ["Relaxed Mo₂S₃: space group P2_1/m, 10 atoms in the primitive cell, 16.38 Å³ per atom, 5.84 g/cm³", "Neighbours: Mo1 has 6 S at 2.34 to 2.58 Å and 5 Mo (2 at 2.80, 2 at 3.19 and 1 at 3.27 Å) [MoS₆ octahedron, uneven bonds, angles 76 to 107°]. Mo2 has 6 S (3 at 2.37, 2 at 2.57 and 1 at 2.65 Å) and 5 Mo (2 at 2.83, 2 at 3.19 and 1 at 3.27 Å) [MoS₆ octahedron, uneven bonds, angles 76 to 107°]. S1 has 4 Mo (3 at 2.37 and 1 at 2.56 Å). S2 has 3 Mo (1 at 2.34 and 2 at 2.38 Å). S3 has 5 Mo (2 at 2.57, 2 at 2.58 and 1 at 2.65 Å).", "Formation energy: −0.800 eV per atom, from bcc Mo (space group Im-3m) and orthorhombic S₈ (space group Fddd).", "Magnetism: no moments. No lower state came from starting with parallel spins. The first, coarse run had moments, which died in the relaxation.", "Band gap (rev-vdW-DF2): none, so it is a metal. The density of states at the Fermi level, averaged over about 0.1 eV, is 0.47 per eV per atom."]}, "run_times": {"this_calculation": ["VASP, rev-vdW-DF2 single point, 4 runs (10 atoms): from 71 s (30 k-points, spin-polarised, light settings) to 2.5 min (144 k-points, spin-polarised, light settings) on 16 vCPUs, summing to 6.8 min.", "The learned potential PET-OMat, finite-difference Hessian to precondition DFT's relaxation, 3 runs (10 atoms): 10 to 14 s each on 4 vCPUs (AMD EPYC), summing to 35 s.", "VASP, rev-vdW-DF2 relaxation, 3 runs (10 atoms, 4 steps): from 5.4 min (294 k-points) to 8.1 min (120 k-points, spin-polarised) on 16 vCPUs (AMD EPYC), summing to 20 min.", "VASP, rev-vdW-DF2 single point with band energies (10 atoms, 294 k-points, bands at 216 k-points): 3.3 min on 16 vCPUs (Intel Xeon).", "Together these used 8.1 vCPU-hours."]}}